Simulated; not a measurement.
{"formula": "ZrFeZn4", "space_group": "F-43m", "property": "orbital make-up of the electronic states", "method": {"name": "r²SCAN, with Löwdin's projections of the states", "program": "our DFT code", "known_error": "In our tests on 61 crystals, our DFT code and VASP agreed within 0.05 eV on a centre and 1 point on a share nine times in ten, but another choice of orbitals often changes a share by 10 to 60% of itself, and typically moves a centre by 0.1 eV, or by 0.3 for an early metal's d and 0.7 for a metal's p."}, "notes": ["Our DFT code projects the states on free atoms' orbitals, made orthogonal by Löwdin's method, and our own script averages over energy, so counts and shares are approximate.", "A shell's centre is the mean energy of the middle 80% of its filled states, over all its element's atoms, and its marks are the means around their 10% and 90% points. Its count includes its share of the bonds, so a formally empty shell has one too.", "In our tests against measurement (in arXiv:1505.05245 and arXiv:2007.11150), r²SCAN put the d states of Zn and Cd 1.6 to 3.2 eV too high.", "Energies are from the Fermi level, and states are counted down to −12 eV, or −17 for Zr 4d and Zn 3d. A shell may have gaps between its marks, so its centre is a mean and needn't be a level. Weight in a distant band can pull a mark far out, and the centre too.", "Densities of states are of both spins, and are converged to about 5%, except beside narrow peaks and in dips. Those at the Fermi level are averaged over about 0.1 eV, so beside a steep edge they take in its tail.", "The rest of the states lies in shells that aren't named, such as most elements' outer s, or in no orbital, as between the atoms. Most metals' empty p shells aren't projected on, so their neighbours' counts and shares take in part of that weight.", "The remaining notes are on the crystal's structure and ground state.", "r²SCAN puts the magnetic metals Cr, Fe and Co too low in energy beside many of their compounds, so one that has been made can seem unstable, most of all where that element is among its competing phases.", "r²SCAN can give a metal moments that are too large, or that the real one lacks, and can choose the wrong order."], "caution": "The crystal's structure or ground state is in some doubt; see the notes after the results.", "values": {"filled_shells": {"Zr 4d": {"electrons_per_atom": 3.7, "centre_eV": -2.16, "lower_mark_eV": -6.3, "upper_mark_eV": -0.5}, "Fe 3d": {"electrons_per_atom": 6.9, "centre_eV": -2.21, "lower_mark_eV": -3.5, "upper_mark_eV": -0.5}, "Zn 3d": {"electrons_per_atom": 9.9, "centre_eV": -7.82, "lower_mark_eV": -8.5, "upper_mark_eV": -7.2}}, "states_at_the_fermi_level_per_eV_per_atom": 0.38, "mean_states_per_eV_per_atom_in_ranges_from_the_fermi_level": {"−1.5 to 0 eV": 0.59, "−0.3 to 0 eV": 0.42, "0 to 0.3 eV": 0.29, "0 to 1.5 eV": 0.45}, "shares_at_the_fermi_level_percent": {"Zr 4d": 35, "Fe 3d": 28, "Zn 3d": 2, "the rest": 35}, "states_at_the_fermi_level_per_eV_per_atom_of_its_element": {"Zr 4d": 0.8, "Fe 3d": 0.65, "Zn 3d": 0.01}}, "structure": {"cell": {"a": 7.068}, "sites": [["Zr", "4a", 0, 0, 0], ["Fe", "4c", 0.25, 0.25, 0.25], ["Zn", "16e", 0.6245, 0.6245, 0.6245]], "relaxed_in": "r²SCAN", "starting_structure": "a calculated one from the Alexandria database"}, "ground_state": {"method": "r²SCAN", "program": "our DFT code", "energy_above_hull_meV_per_atom": 114, "magnetic_order": "antiferromagnetic"}, "notes_on_the_results": {"notes": ["Within 1.5 eV of the Fermi level the density of states, per eV and atom and averaged over about 0.1 eV, is highest (0.99) at −0.65 eV. It stays above half of that from −1.13 to −0.38 eV. Within 1.5 eV of the Fermi level it is lowest (0.12) at +0.80 eV.", "The remaining notes are on the crystal's structure and ground state.", "In its magnetic order, a distortion strains the crystal by up to 0.5%, which is averaged out in the structure that is given."]}, "run_times": {"this_property": ["Our DFT code, r²SCAN single point with density of states (12 atoms, 8×8×8 k-mesh, 16×16×16 k-mesh for the density of states, spin-polarised): 1.9 min on 16 vCPUs (Intel Xeon)."]}}